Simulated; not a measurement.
{"formula": "SrAuSi3", "space_group": "I4mm", "property": "sound speeds, the Debye temperature, and rough estimates of the thermal conductivity", "method": {"name": "Christoffel's equation for sound, starting from the crystal as relaxed in optB88-vdW", "program": "VASP 6.6.1", "run_in": "optB88-vdW", "by_quantity": ["Debye temperature, longitudinal speed of sound, transverse speed of sound: optB88-vdW, from the elastic constants"], "in_general": "The elastic constants, from strained cells in the ground state's own method, give the speeds and the Debye temperature. Cahill's model gives the conductivity of a glass, and Slack's formula a rough one for the crystal, with no scattering calculated and the anharmonicity guessed from Poisson's ratio. In our test on 51 measured crystals, with r²SCAN's elastic constants, Slack's was typically off by a factor of 2.6, either way. The ground state's own program gives the stresses. Our own scripts fit the elastic constants to them, and apply the published formulas."}, "structure": {"cell": {"a": 4.479, "c": 9.902}, "sites": [["Sr", "2a", 0, 0, 0], ["Au", "2a", 0, 0, 0.3672], ["Si", "2a", 0, 0, 0.6229], ["Si", "4b", 0, 0.5, 0.2438]], "relaxed_in": "optB88-vdW", "starting_structure": "a calculated one from the Materials Project"}, "values": {"longitudinal_sound_speed_of_a_polycrystal_in_km/s": 4.6, "shear_sound_speed_of_a_polycrystal_in_km/s": 2.46, "Debye_mean_of_the_sound_speeds_in_km/s": 2.74, "highest_sound_speed_in_any_direction_in_km/s": 4.78, "lowest_sound_speed_in_any_direction_in_km/s": 2.13, "acoustic_impedance_of_a_polycrystal_in_MRayl": 28.3, "Debye_temperature_from_the_elastic_constants_in_K": 301, "least_lattice_thermal_conductivity_at_300_K_by_Cahill's_model_in_W/(m_K)": 0.67, "lattice_thermal_conductivity_at_300_K_by_Slack's_formula_in_W/(m_K)": null}, "notes_on_the_results": {"notes": ["Sound, from the elastic constants by VASP's optB88-vdW: in a polycrystal 4.60 km/s lengthwise and 2.46 in shear, from a bulk modulus of 80.4 GPa, a shear modulus of 37.5 GPa and a density of 6.17 g/cm³. Its acoustic impedance is 28.3 MRayl.", "The three waves' speeds in km/s are 4.38, 2.79 and 2.31 along a; 4.60, 2.79 and 2.79 along c. Over all directions they range from 2.13 to 4.78.", "Debye temperature: 301 K, from a mean speed of 2.74 km/s, which is over the single crystal's directions and weights the slowest waves most.", "Cahill's model gives 0.67 W/(m K) at 300 K for the conductivity that its lattice would have as a glass, which is roughly the least that it could have.", "In optB88-vdW it is a metal, whose electrons carry and scatter heat, so Slack's estimate is left out."]}, "run_times": {"this_calculation": ["The learned potential PET-OMat, finite-difference Hessian to precondition DFT's relaxation, 4 runs (5 atoms): 12 s each on 4 vCPUs (AMD EPYC), summing to 48 s.", "VASP, optB88-vdW relaxation in a fixed cell for the elastic constants, 4 runs (5 atoms, 15×15×15 k-mesh, 3 steps): 4.9 to 18 min each on 16 vCPUs, summing to 41 min.", "Together these used 11 vCPU-hours."]}}